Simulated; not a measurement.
{"formula": "U(HPO3)2", "space_group": "P-3m1", "property": "altermagnetism and spin splitting", "method": {"name": "r²SCAN+rVV10", "program": "dft", "known_error": "Its classing of a given order agreed with a second analysis for all 137 antiferromagnets in our tests, so it is as sure as the calculated order and structure."}, "notes": ["These values belong to the calculated collinear order, which may well not be the real one, and another order would have others.", "The values leave out spin–orbit coupling.", "The remaining notes are on the crystal's structure and ground state.", "A partly filled 5f shell has several states in r²SCAN, and a calculation can end in one that is up to 0.1 eV per atom above the lowest, with another gap and another ranking of the magnetic orders.", "The moments on uranium are the spins alone, without the orbital moment, which opposes the spin and is usually as large or larger. The real moments on uranium, and their order, may be quite different, or they may vanish.", "r²SCAN puts the filled 5f levels of uranium too high and the empty ones too low, so the real gap may be much wider than r²SCAN's, as it was by 1.5 to 2 eV in our tests of three dioxides.", "With spin–orbit coupling a gap in r²SCAN+rVV10 is usually too narrow, so it needn't be nearer the real one than the gap without.", "r²SCAN+rVV10 can choose the wrong magnetic order, or give one to a crystal that really has none."], "caution": "The crystal's structure or ground state is in some doubt; see the notes after the results.", "structure": {"cell": {"a": 5.768, "c": 5.17}, "sites": [["U", "1a", 0, 0, 0], ["H", "2d", "1/3", "2/3", 0.4046], ["P", "2d", "1/3", "2/3", 0.675], ["O", "6i", 0.1873, 0.8127, 0.7615]], "relaxed_in": "r²SCAN+rVV10", "starting_structure": "a calculated one from the Open Quantum Materials Database"}, "values": {"is_altermagnet": false, "largest_spin_moment_within_a_sphere_μB": 1.68}, "ground_state": {"method": "r²SCAN+rVV10", "program": "dft", "energy_above_hull_meV_per_atom": 6, "magnetic_order": "antiferromagnetic"}, "notes_on_the_results": {"notes": ["In the calculated order, spins are parallel out to 5.17 Å, and opposed in 2/3 of the U–U pairs at 5.77 Å and in 2/3 at 7.75 Å. The real crystal's pattern can be another.", "It isn't an altermagnet, since a translation takes one spin's atoms to the other's, which makes the two spins' bands the same at every k-point. None of the orders that were searched is one.", "The remaining notes are on the crystal's structure and ground state.", "In its magnetic order, a distortion strains the crystal by up to 1.3% and shifts atoms by up to 0.04 Å, which is averaged out in the structure that is given."]}}